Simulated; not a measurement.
{"formula": "BaPd", "space_group": "Cmcm", "property": "phonon-limited electrical resistivity", "method": {"name": "Harmonic phonons and their coupling to the electrons by linear response in r²SCAN, without spin–orbit coupling, and then the Boltzmann equation, whose result our own script scales to the converged plasma energy", "program": "dft", "known_error": "In our tests it gave 0.35 to 1.6 times the measured resistivities of 37 compounds, and typically 0.85 times."}, "notes": ["The mesh of phonons stands for a supercell 12 Å wide. The electrons' smearing of 0.4 eV, with which the phonons were calculated, can hide a weak charge-density wave. For the sums over the Fermi surface, the phonons and their coupling were interpolated onto a much denser mesh.", "The resistivity that is given without an axis is the inverse of the conductivity's mean over directions, the mean free path is a mean too, and the plasma energy a root mean square.", "In our tests on 20 superconductors, λ in r²SCAN was typically 1.5 times the value inferred from experiment.", "The remaining notes are on the crystal's structure and ground state.", "A real form can lie above another if it is made at high pressure or temperature. DFT can also misrank two forms, as r²SCAN puts rutile above anatase, and hcp Co above bcc."], "caution": "Some of these results are doubtful; see the notes after them.", "structure": {"cell": {"a": 4.426, "b": 11.829, "c": 4.679}, "sites": [["Ba", "4c", 0, 0.1376, 0.25], ["Pd", "4c", 0, 0.431, 0.25]], "relaxed_in": "r²SCAN", "starting_structure": "a calculated one from the Materials Project"}, "values": {"resistivity_300K_microohm_cm": 36, "resistivity_by_axis_300K_microohm_cm": {"a": 52, "b": 46, "c": 24}, "resistivity_rise_300K_percent_per_K": 0.34, "resistivity_77K_microohm_cm": 8.3, "resistivity_of_8nm_wire_along_best_of_three_axes_300K_microohm_cm": 58, "current_weighted_mean_free_path_300K_nm": 30, "drude_lifetime_300K_fs": 53, "electronic_thermal_conductivity_by_wiedemann_franz_300K_W_per_m_K": 20, "plasma_energy_eV": 1.6, "plasma_energy_by_axis_eV": {"a": 1.3, "b": 1.4, "c": 2.0}, "root_mean_square_fermi_speed_1e6_m_per_s": 0.46, "states_of_both_spins_at_fermi_level_per_eV_per_atom": 0.14, "electron_phonon_coupling_lambda": 0.09, "transport_electron_phonon_coupling": 0.09, "phonon_energy_below_which_half_of_the_transport_coupling_lies_meV": 7.2, "phonon_energy_below_which_half_of_the_resistivity_at_77K_lies_meV": 7.1}, "ground_state": {"method": "r²SCAN", "program": "dft", "energy_above_hull_meV_per_atom": 9, "magnetic_order": "none"}, "notes_on_the_results": {"notes": ["The ground state is a semimetal, whose bands overlap by under 0.5 eV, so the values depend strongly on where the functional puts the bands' edges. Two such crystals that we compared with measurements got only about a third of their measured resistivities.", "In μΩ cm, the resistivity is 1207 times the transport coupling, λ_tr, over the square of the plasma energy in eV, times 0.99 for how fully 300 K excites the phonons, and times 0.87 for the rest: the current favours the states that scatter least, and the bands change within kT of the Fermi level. The rise with temperature and the value at 77 K are by Ziman's formula, which at 77 K lay 10 to 80% above the full Boltzmann equation in our tests.", "The wire is a square one along c, the best of three directions at right angles, whose walls scatter every electron diffusely. Wires in other directions may differ: in our two tests on cubic metals, they gave up to 7% more in NiAl, and about twice as much in ReO₃.", "The mean free path isn't scaled to the converged plasma energy, and its convergence with the mesh for the Fermi surface wasn't checked. With an eighth of the points on the mesh for the Fermi surface, the resistivity comes out 1% higher, and the wire's differs by 1%. The full mesh's density of states is within 3% of the converged one. The phonons' own mesh wasn't refined. The phonons were calculated directly at none of the wavevectors that would double the primitive cell, so an instability there could be missed.", "The remaining notes are on the crystal's structure and ground state.", "The crystal lies 9 meV per atom above another structure of this formula, one from the Materials Project in space group P6_3/mmc."]}, "run_times": {"this_property": ["r²SCAN single point (4 atoms, 72 k-points): 5 s on 4 vCPUs (AMD EPYC).", "r²SCAN relaxation (4 atoms, 320 k-points, 4 steps): 12 s on 4 vCPUs (AMD EPYC).", "r²SCAN relaxation (4 atoms, 1,728 k-points, 4 steps): 19 s on 16 vCPUs (AMD EPYC).", "r²SCAN DFPT electron–phonon coupling with its ground state, Boltzmann resistivity and Eliashberg equations (4 atoms, 405 k-points, 15-point q-mesh, 7,680-point fine k- and q-mesh): 29 min on 60 vCPUs (AMD EPYC).", "Together these used 29 vCPU-hours."]}}